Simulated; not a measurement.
{"material": "amorphous Ge₃₄S₅₅Te₁₁", "family": "infrared chalcogenide glasses", "design": {"base": "S", "second": "Ge", "second_percent": 34, "third": "Te", "third_percent": 11, "fourth": null, "fourth_percent": 0}, "nominal_atomic_percent": {"Ge": 34.0, "S": 55.0, "Te": 11.0}, "method": "One cell of this glass, which learned potentials quenched from the melt and DFT then relaxed. One cell's values scatter about the glass's. The melts were cooled under a load, which was chosen to bring six trial glasses near their measured densities. So fast a quench leaves more disorder than a real glass has, and the composition may really crystallise or unmix. VASP then calculated the cells in r²SCAN+rVV10 at one k-point, without spin. A cell counts as relaxed if no force is over 0.15 eV/Å. A learned potential proposes how the ions follow a strain or a field, and directions in which it slides are pinned. That can leave one cell's modulus a fifth too high. The moduli are Voigt's averages, an upper bound. Neighbours are counted within 0.4 Å of the sum of their covalent radii but not across four-membered rings, and their means are over the atoms. The mean bond length averages each kind of bond's median. The formation energy is from the elements' crystals and molecules, whose runs had their own cutoff and k-meshes, with no correction. The electrons' responses are plain r²SCAN's. The spectrum is of independent electrons on a finer mesh, with the empty bands raised by HSE06's shift. Tauc's line is fitted where α is 100,000 to 400,000 per cm. The index is at 1550 nm, from that spectrum alone. The index leaves out the defects' absorption, below the Tauc gap or under 0.25 eV in r²SCAN. A nearly gapless cell's index can be a fifth from the others'.", "check_against_measurements": {"summary": "Against measurements on chalcogenide films and glasses, this method's mean error, and its root-mean-square error in a change, were: density 3% low and 4% (32 cases, and 1 with no value); Young's modulus 14% low and 20% (32 cases); index 7% high and 11% (18 cases); dielectric constant κ 4% high and 24% (8 cases, and 2 with no value); Tauc gap 22% low and 29% (27 cases). Over amorphous materials of all sorts, they were 1% high and 2% for 50 bond lengths, and 1% high and 13% for 53 coordination numbers. Between like materials the Tauc gap did no better than predicting no change. There were too few cases to judge dielectric constant κ. No formation energy or thermal conductivity was compared.", "properties": {"density": {"bar": "met", "least_change_taken_as_resolved": "10%"}, "Young's modulus": {"bar": "missed, with an error in a change of 20%, against a bar of 13% and 44% for predicting no change", "least_change_taken_as_resolved": "22%"}, "refractive index": {"bar": "missed, with an error in a change of 11%, against a bar of 3.5% and 22% for predicting no change", "least_change_taken_as_resolved": "13%"}, "mean bond length": {"bar": "missed, with an error in a change of 2.7% among films, against a bar of 2% and 22% for predicting no change", "least_change_taken_as_resolved": "4%"}, "mean coordination number": {"bar": "missed, with an error in a change of 13% (15% among films), against a bar of 10% and 69% for predicting no change", "least_change_taken_as_resolved": "17%"}}, "failed": {"Tauc gap, between like materials": "an error in a change of 29%, against a bar of 9% and 24% for predicting no change"}}, "atoms_in_the_cell": {"Ge": 34, "S": 55, "Te": 11}, "density_g_per_cm3": 3.217, "youngs_modulus_gpa": 19.631, "mean_coordination": 2.68, "mean_bond_length_angstrom": 2.299, "formation_energy_ev_per_atom": -0.223, "bulk_modulus_gpa": 11.812, "shear_modulus_gpa": 8.025, "failures": [], "structure_from_the_learned_potential": {"cubic_cell_side_angstrom": 14.136, "positions_angstrom": {"Ge": [[4.762, 11.385, 0.558], [13.397, 0.562, 7.461], [0.846, 5.572, 2.933], [2.638, 7.726, 9.823], [3.082, 3.745, 0.746], [9.048, 8.034, 6.254], [1.498, 13.63, 4.913], [10.345, 10.987, 13.436], [10.688, 2.884, 7.41], [13.656, 11.382, 12.69], [7.361, 9.802, 6.494], [0.421, 9.054, 3.765], [4.955, 1.281, 6.249], [10.589, 0.15, 0.787], [11.727, 7.713, 7.301], [12.725, 3.739, 8.604], [6.04, 1.116, 9.382], [9.1, 7.675, 13.493], [6.898, 7.844, 3.627], [8.34, 0.871, 5.966], [12.586, 11.431, 1.871], [11.176, 5.654, 14.066], [0.138, 0.083, 10.731], [7.467, 2.208, 7.807], [6.056, 8.11, 0.864], [5.841, 13.37, 12.259], [11.531, 2.276, 0.005], [13.899, 6.945, 9.625], [13.685, 3.378, 0.631], [0.726, 6.726, 6.197], [2.708, 12.426, 11.908], [2.855, 11.481, 3.439], [5.011, 8.687, 8.601], [5.392, 2.74, 12.322]], "S": [[8.962, 3.522, 8.73], [0.039, 10.614, 0.564], [4.719, 0.878, 13.299], [4.953, 11.737, 2.76], [10.557, 10.64, 1.485], [2.045, 5.573, 4.856], [13.396, 13.582, 12.686], [6.449, 0.441, 4.798], [7.504, 9.316, 2.097], [11.883, 10.277, 11.966], [13.13, 10.749, 3.915], [7.05, 6.78, 13.55], [1.096, 7.368, 11.367], [2.305, 0.31, 11.06], [1.445, 2.397, 14.124], [4.44, 9.263, 14.024], [13.978, 13.045, 8.856], [13.805, 3.694, 2.879], [1.199, 10.888, 11.314], [1.551, 6.178, 8.322], [12.388, 13.645, 1.99], [4.682, 14.077, 8.033], [10.95, 9.115, 5.775], [10.176, 6.268, 12.149], [9.783, 6.867, 8.0], [7.338, 14.113, 10.815], [12.779, 5.937, 6.359], [12.986, 8.782, 8.818], [11.213, 0.739, 8.043], [6.689, 12.25, 13.978], [2.72, 11.895, 5.645], [0.815, 8.9, 5.981], [13.363, 5.397, 13.753], [8.627, 9.728, 12.77], [8.428, 6.614, 4.619], [4.861, 2.847, 10.192], [7.881, 11.436, 5.146], [4.246, 4.496, 13.123], [9.896, 13.141, 13.088], [1.52, 13.132, 2.747], [2.376, 9.401, 2.793], [5.578, 8.929, 5.271], [10.42, 3.892, 1.082], [4.658, 11.892, 11.035], [5.776, 3.301, 6.781], [10.419, 7.366, 1.139], [13.539, 7.282, 2.89], [13.475, 13.776, 5.441], [4.729, 7.221, 10.323], [2.916, 12.5, 14.135], [6.563, 10.277, 8.536], [12.306, 5.51, 9.961], [2.961, 9.617, 8.728], [2.308, 5.8, 1.283], [5.361, 6.727, 2.531]], "Te": [[7.879, 3.288, 12.858], [5.269, 6.925, 6.718], [9.557, 12.743, 6.451], [2.715, 1.802, 5.026], [13.5, 2.563, 10.924], [10.004, 2.552, 4.859], [7.264, 3.205, 1.467], [8.473, 0.705, 2.266], [4.666, 2.524, 2.467], [10.801, 2.403, 11.669], [0.646, 2.829, 7.335]]}}, "structure_relaxed_by_dft": {"cubic_cell_side_angstrom": 14.275, "positions_angstrom": {"Ge": [[4.903, 11.544, 0.619], [13.717, 0.595, 7.584], [0.88, 5.688, 2.862], [2.384, 8.071, 10.017], [3.105, 3.768, 0.612], [8.935, 7.928, 6.093], [1.662, 13.72, 5.079], [10.589, 11.058, 13.647], [10.95, 2.697, 7.514], [13.832, 11.696, 12.799], [7.206, 9.624, 6.517], [0.491, 9.198, 3.731], [5.2, 0.999, 6.431], [10.65, 0.261, 0.842], [11.732, 7.687, 6.981], [12.858, 3.67, 8.799], [6.269, 0.955, 9.569], [9.16, 7.79, 13.654], [6.67, 8.014, 3.624], [8.545, 0.602, 6.113], [12.745, 11.674, 1.932], [11.188, 5.729, 0.055], [0.313, 0.32, 10.878], [7.688, 2.01, 7.935], [6.086, 8.271, 0.758], [6.039, 13.522, 12.505], [11.51, 2.397, 14.209], [13.829, 7.05, 9.404], [13.719, 3.48, 0.641], [0.837, 6.842, 6.178], [2.84, 12.696, 12.194], [2.99, 11.627, 3.474], [4.799, 8.356, 8.595], [5.706, 2.767, 12.424]], "S": [[9.196, 3.376, 8.766], [0.173, 11.188, 0.602], [5.14, 0.965, 13.622], [5.092, 11.897, 2.81], [10.855, 10.6, 1.52], [2.152, 5.761, 4.74], [13.227, 13.814, 12.475], [6.662, 0.207, 4.914], [7.532, 9.389, 2.035], [12.159, 10.355, 12.203], [13.342, 10.907, 3.947], [7.058, 7.053, 13.448], [0.593, 7.777, 11.266], [2.389, 0.512, 11.615], [1.329, 2.486, 14.244], [4.47, 9.499, 14.111], [0.378, 13.409, 8.982], [13.909, 3.834, 2.885], [1.336, 11.17, 11.542], [1.538, 6.366, 8.349], [12.301, 13.851, 2.224], [5.013, 13.92, 8.219], [10.819, 9.036, 5.477], [10.364, 6.44, 12.354], [9.873, 6.663, 7.683], [7.583, 14.188, 11.062], [13.025, 6.013, 6.163], [12.793, 8.841, 8.568], [11.57, 0.594, 8.254], [6.874, 12.311, 14.173], [2.903, 11.953, 5.697], [0.894, 9.025, 5.937], [13.379, 5.523, 13.965], [8.845, 9.875, 12.935], [8.145, 6.601, 4.48], [4.909, 2.532, 10.35], [7.978, 11.381, 5.389], [4.37, 4.461, 13.154], [10.083, 13.22, 13.35], [1.659, 13.339, 2.889], [2.426, 9.61, 2.715], [5.519, 9.185, 5.124], [10.405, 3.949, 1.152], [4.757, 12.161, 11.236], [5.965, 3.046, 6.902], [10.254, 7.359, 1.276], [13.787, 7.484, 2.699], [13.778, 13.825, 5.619], [4.357, 7.529, 10.738], [3.123, 12.786, 0.128], [6.495, 9.843, 8.623], [12.232, 5.575, 9.814], [2.903, 9.732, 8.694], [2.281, 5.824, 1.123], [5.282, 6.872, 2.329]], "Te": [[8.043, 3.942, 12.433], [4.634, 6.28, 7.231], [9.722, 12.583, 6.567], [2.891, 1.688, 5.473], [13.654, 2.72, 11.113], [10.237, 2.272, 4.983], [7.21, 3.311, 2.028], [8.461, 0.826, 2.304], [4.609, 2.677, 2.538], [10.377, 2.61, 11.821], [0.632, 2.944, 7.394]]}}, "run_times": ["melt and quench on a learned NEP in LAMMPS, and an anneal on PET-MAD-S 1.6, 6 runs (100 atoms): 1,081 to 1,159 s each on 4 vCPUs (AMD EPYC).", "r²SCAN+rVV10 relaxation in VASP, 6 runs (100 atoms): 280 to 1,680 s each on 16 vCPUs (AMD EPYC).", "r²SCAN response to a field in VASP, 4 runs (100 atoms): 1,615 to 3,946 s each on 16 vCPUs (AMD EPYC).", "r²SCAN+rVV10 force constants in VASP, 4 runs (100 atoms): 460 to 725 s each on 16 vCPUs (AMD EPYC).", "r²SCAN+rVV10 elastic constants in VASP, 6 runs (100 atoms): 638 to 2,293 s each on 16 vCPUs (AMD EPYC, Intel Xeon).", "HSE06 levels in VASP, 4 runs (100 atoms): 131 to 314 s each on 16 vCPUs (AMD EPYC).", "r²SCAN optical spectrum in VASP, 4 runs (100 atoms): 540 to 1,828 s each on 16 vCPUs (AMD EPYC)."]}